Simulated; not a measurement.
{"step": "TiCl4* + SiH3* → TiCl3* + SiH3Cl*", "face": "TiSi(210)", "about": "Part of a network of reactions for the thermal atomic layer deposition of TiSi on itself. The slab was cut from the crystal at rev-vdW-DF2's lattice (a = 6.520, b = 3.632, c = 4.994 Å), and is 8.2 Å thick, with its lowest 56% of atoms held and Si outermost. In rev-vdW-DF2 it had the lowest surface energy of 38 endings of 9 low-index faces that aren't polar, each in its smallest cell, at chemical potentials midway between those of the film's equilibria with its two neighbouring solids. In rev-vdW-DF2's tests of this slab with Cl, CO and an adatom, a finer k-mesh than the energies' moved an energy of adsorption by up to 0.005 eV (0.3%), a wider cell (where the site was the same) by 0.006 eV (0.4%), and more held layers by 0.03 eV (1.6%), where the percentages are of those energies' mean size.", "method": "Plane-wave PAW DFT in our DFT code. rev-vdW-DF2 made the structures and vibrations, from starts that learned potentials proposed, and r²SCAN+rVV10, optB88-vdW and RPBE are single points on those structures. optB88-vdW is close kin to rev-vdW-DF2, so their agreement shows little, and RPBE has no dispersion, so it binds large fragments too weakly. A star marks what is adsorbed. Each fragment is alone in its cell on a clean face, where a film that grows is crowded and rough. Energies are electronic, with no zero-point energy unless they say so. The slab is Ti32Si32, with its lowest 36 atoms held, in a cell of 0.97 nm² by 25 Å, with a dipole correction. Its k-mesh is 2×2 shifted for structures and 3×3 shifted for energies, which are extrapolated from a Gaussian smearing of 0.2 eV. Each energy had a search for lower electronic states. rev-vdW-DF2's also tested for a magnet, and the other methods have spin only where it found one. Wavenumbers are with the slab held still, so by the reduced mass the stretch of a bond to one of its atoms is too low, by up to about half where that atom is much the lighter. Reactants and products are each at their lowest found, and apart, from runs that aren't among those timed here. For a metal complex that any cycle doses, a whole silane, H2, O2, O3 and N2O, that is only among the forms in which it lands from the gas. Atoms count as bonded within 1.22 times the sum of their covalent radii plus 0.1 Å, and hollows of different stacking aren't told apart.", "search": "The learned potential PET-MAD began 18 scans and 40 guesses with the bonds half made, and refined the lowest, which it also tried at 24 other places. Another learned potential climbed from 32 copies of the lowest tops. DFT tried 2 of the lowest paths, and a lower one may exist. Moves between sites and conformers are taken to be faster than the step. One calculator jumped between all these structures, which is the likely cause of any warning on its trajectory's energy.", "known_errors": ["Against 15 barriers of small molecules on Ru, Rh, Ir and NiAl, derived from measurements (three are those of functionals that match molecular beams, one of them RPBE), the mean absolute error was 0.41 eV (46% of the mean size) in rev-vdW-DF2, 0.50 (55%) in r²SCAN+rVV10, 0.35 (39%) in optB88-vdW and 0.16 (18%) in RPBE. On average rev-vdW-DF2 put the 7 from the gas 0.56 eV (77%) too low, the 5 splittings on the surface 0.29 eV (31%) too low and the 3 recombinations 0.28 eV (22%) too high. In rev-vdW-DF2, 29 differences between them of over 0.2 eV (0.87 on average) were 58% off, and 86% had the right sign. So rev-vdW-DF2 missed our pass mark (0.2 eV and 25%, with differences under 50% off and 85% right in sign). RPBE met it. Trends between faces are barely tested. No measured case had a halogen, a precursor or a large ligand, or was on Mo or a silicide.", "In all 26 whole reactions that were checked against tabulated enthalpies (of metal halides, carbonyls and RuO₄), all four methods put the way from the gaseous precursor to the film too far uphill, by a mean 1.6 to 1.9 eV a molecule (47% to 57% of the mean size). Their spread doesn't show this error, and how it's shared among the steps is unknown.", "A random 162 steps were searched again on PET-MAD alone, about three times as hard and from another seed. In rev-vdW-DF2 its top was over 0.1 eV lower (about 14% of a typical barrier) in 24, and that much higher in 11. Only 10 of the lower ones were converged saddles that lead to the products, and those were at most 0.5 eV lower.", "As a test of the program alone, VASP made r²SCAN+rVV10 single points on the same structures for 1099 steps of smaller fragments without spin. Its barriers differed from our DFT code's by a mean 0.004 eV (0.6% of their mean size), and by at most 0.03."], "outcome": "The top is a saddle that was converged on DFT's forces, with a negative curvature along its mode. DFT relaxations from its two sides gave the structures before and after it. Those could stop at 0.05 eV/Å, so either may be a shelf and no true minimum.", "top_above_the_reactants_eV": {"r²SCAN+rVV10": 0.89, "optB88-vdW": 0.86, "RPBE": 0.81}, "reaction_energy_eV": {"rev-vdW-DF2": 0.07, "r²SCAN+rVV10": 0.08, "optB88-vdW": 0.11, "RPBE": 0.02, "range": "0.09 eV, of values near zero (0.04 eV without RPBE)", "signs": "too near zero to tell"}, "rates": {"about": "By transition-state theory, at kT/h over the highest in free energy of the top and the two sides, with no tunnelling, diffusion or count of equivalent paths. Where two fragments meet, a constant is per site, and is to be multiplied by both coverages. The adsorbate's atoms vibrate harmonically on a rigid slab, with imaginary modes and those under 50 cm⁻¹ raised to that, which understates the entropy of what is loosely bound.", "°C": [200, 300, 400], "forward": {"rev-vdW-DF2_zero_point_change_to_the_top_eV": -0.02, "rev-vdW-DF2_prefactor_over_the_top_at_300_°C_per_s": "8.0e+12", "log10_rate_constant_per_s": {"rev-vdW-DF2": [4.0, 5.6, 6.7], "r²SCAN+rVV10": [3.6, 5.3, 6.4], "optB88-vdW": [3.9, 5.5, 6.6], "RPBE": [4.5, 6.0, 7.0], "range": [0.9, 0.7, 0.6], "range_without_RPBE": [0.4, 0.3, 0.3]}}, "backward": {"rev-vdW-DF2_zero_point_change_to_the_top_eV": -0.03, "rev-vdW-DF2_prefactor_over_the_top_at_300_°C_per_s": "6.3e+12", "log10_rate_constant_per_s": {"rev-vdW-DF2": [4.8, 6.2, 7.2], "r²SCAN+rVV10": [4.4, 5.9, 7.0], "optB88-vdW": [5.0, 6.4, 7.4], "RPBE": [4.6, 6.1, 7.1], "range": [0.6, 0.5, 0.4], "range_without_RPBE": [0.6, 0.5, 0.4]}}}, "in_rev-vdW-DF2": {"apart": {"TiCl4*": "Ti to 2 Si and 3 Ti; Cl to 1 Ti (×3)", "SiH3*": "Si to 1 Si and 2 Ti; H to 1 Ti (×2)", "TiCl3*": "Ti to 2 Si and 3 Ti; Cl to 1 Ti (×3)", "SiH3Cl*": "Si to 1 Si and 2 Ti; H to 1 Ti (×2); Cl to 1 Ti"}, "along_the_path": {"before": {"eV_against_the_top_on_the_structures_mesh": -0.12, "parting_Ti1–Cl3_Å": 2.28, "forming_Cl3–Si6_Å": 3.49, "bonded": "Ti to 1 Si and 2 Ti; Cl to 1 Ti (×2); Si to 2 Si and 2 Ti; H to 1 Ti (×2)"}, "top": {"eV_against_the_top_on_the_structures_mesh": 0.0, "parting_Ti1–Cl3_Å": 2.37, "forming_Cl3–Si6_Å": 2.83, "bonded": "Ti to 1 Si and 3 Ti; Cl to 1 Ti (×2); Si to 1 Si and 2 Ti; H to 1 Ti (×2)"}, "after": {"eV_against_the_top_on_the_structures_mesh": -0.53, "parting_Ti1–Cl3_Å": 4.52, "forming_Cl3–Si6_Å": 2.1, "bonded": "Ti to 2 Si and 3 Ti; Cl to 1 Ti (×2); Si to 2 Si and 2 Ti; H to 1 Ti (×2)"}}, "at_the_top": {"bonds_to_the_slab_Å": {"Ti1–Si(s)": [2.65], "Ti1–Ti(s)": [3.09, 3.33, 3.34], "Cl2–Ti(s)": [2.38], "Cl5–Ti(s)": [2.36], "Si6–Si(s)": [2.52], "Si6–Ti(s)": [2.56, 2.56], "H7–Ti(s)": [1.81], "H8–Ti(s)": [1.96]}, "own_bonds_Å": {"Ti1–Cl2": 2.46, "Ti1–Cl3": 2.37, "Ti1–Cl4": 2.26, "Ti1–Cl5": 2.48, "Ti1–H7": 2.13, "Si6–H7": 1.67, "Si6–H8": 1.6, "Si6–H9": 1.48}, "bader_charge_e": -1.03, "bader_charges_e": {"Ti1": 1.64, "Cl2": -0.62, "Cl3": -0.57, "Cl4": -0.55, "Cl5": -0.62, "Si6": 1.56, "H7": -0.64, "H8": -0.63, "H9": -0.6}, "work_function_eV": {"clean": 4.59, "with_it": 5.48}, "d_band_centre_of_the_bonded_atoms_when_clean_eV": 1.02, "largest_move_of_a_slab_atom_Å": 0.23, "wavenumbers_cm-1": "125i 55 64 68 79 123 131 150 157 158 198 203 223 255 270 281 326 367 435 473 596 672 1149 1156 1513 1567 2203", "structure_Å": "Ti1 0.00 0.00 1.84; Cl2 -0.92 2.26 2.18; Cl3 1.69 0.56 3.40; Cl4 -1.87 -0.80 2.82; Cl5 1.06 -2.22 2.10; Si6 3.00 1.97 1.32; H7 1.52 1.27 1.04; H8 4.49 1.47 1.60; H9 2.75 2.97 2.38; Si(s) -0.57 0.03 -0.75; Ti(s) 1.74 1.16 -0.75; Ti(s) -1.12 2.41 -0.19; Ti(s) 1.11 -2.00 -0.24; Si(s) 3.29 3.33 -0.77; Ti(s) 4.87 1.38 -0.33"}}, "run_times": ["a search for a fragment's poses with the learned potential PET-MAD (69 atoms): 496 s on 16 vCPUs (AMD EPYC).", "a search for a step's saddles with the learned potential PET-MAD (73 atoms): 820 s on 16 vCPUs (Intel Xeon).", "rev-vdW-DF2 search for a saddle and its ends in our DFT code, with the learned potential PET-MAD choosing the steps, 2 runs (73 atoms): 331 to 351 s each on 16 vCPUs (AMD EPYC, Intel Xeon).", "rev-vdW-DF2 relaxation of a slab in our DFT code (64 atoms): 52 s on 16 vCPUs (Intel Xeon).", "rev-vdW-DF2 single point on a slab in our DFT code, with a search for lower electronic states, 3 runs (64 to 73 atoms): 60 to 227 s each on 16 vCPUs (AMD EPYC, Intel Xeon).", "r²SCAN+rVV10 single point on a slab in our DFT code, with a search for lower electronic states, 2 runs (64 to 73 atoms): 197 to 346 s each on 16 vCPUs (Intel Xeon).", "optB88-vdW single point on a slab in our DFT code, with a search for lower electronic states, 2 runs (64 to 73 atoms): 33 to 72 s each on 16 vCPUs (AMD EPYC, Intel Xeon).", "RPBE single point on a slab in our DFT code, with a search for lower electronic states, 2 runs (64 to 73 atoms): 32 to 82 s each on 16 vCPUs (Intel Xeon).", "searches for saddles and their ends with a learned potential, and not DFT (73 atoms): 50 s on one shared H100.", "rev-vdW-DF2 force constants of an adsorbate by finite differences in our DFT code, 2 runs (73 atoms): 196 to 276 s each on 16 vCPUs (AMD EPYC)."]}